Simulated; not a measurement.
{"formula": "CaZn2Sb2", "space_group": "P-3m1", "property": "point defect", "of": {"defect": "Zn vacancy"}, "method": {"name": "r²SCAN+rVV10 supercell at one k-point, searched from several starting structures in PBEsol, corrected for its size, and set against HSE06's band edges", "program": "VASP 6.6.1, with our DFT code for the band edges and the permittivity, and pydefect 0.10.1 for the correction"}, "notes": ["At a charge of 0 or above, the vacancy's holes can bond the anions around it in many ways. So further starting structures brought those anions together, or moved one towards the empty site. The most promising new structures, if any, were also relaxed in r²SCAN+rVV10, and count where it finds them clearly lower. A still lower one isn't ruled out.", "The remaining notes are on the crystal's structure and ground state.", "With spin–orbit coupling a gap in r²SCAN+rVV10 is usually too narrow, so it needn't be nearer the real one than the gap without."], "caution": "Some of these results are doubtful; see the notes after them.", "values": {"host_band_gap_eV": 0.5, "stable_charges": [0, -1, -2], "transition_levels": [{"charges": "0/-1", "above_valence_band_eV": 0.01, "below_conduction_band_eV": 0.49, "kind": "shallow acceptor"}, {"charges": "-1/-2", "above_valence_band_eV": 0.04, "below_conduction_band_eV": 0.47, "kind": "shallow acceptor"}], "formation_energy_with_fermi_level_at_valence_band_top_eV": {"0": 0.61, "-1": 0.62, "-2": 0.66}, "formation_energy_with_fermi_level_in_mid_gap_eV": 0.15, "growth_for_these_energies": {"favours_the_defect": "most", "chemical_potentials_from_elements_at_0_K_eV": {"Zn": -0.23}, "in_equilibrium_with": ["elemental Sb", "solid Ca₁₁Zn₆Sb₁₂ (structure by analogy)"]}, "opposite_growth": {"chemical_potentials_from_elements_at_0_K_eV": {"Zn": -0.01}, "in_equilibrium_with": ["solid Ca₄Zn₅₁ from the Materials Project", "solid ZnSb from the Materials Project"], "adds_to_formation_energy_eV": 0.22}}, "structure": {"cell": {"a": 4.42, "c": 7.413}, "sites": [["Ca", "1a", 0, 0, 0], ["Zn", "2d", "1/3", "2/3", 0.3684], ["Sb", "2d", "1/3", "2/3", 0.7422]], "relaxed_in": "r²SCAN+rVV10", "starting_structure": "a measured one from the Crystallography Open Database"}, "ground_state": {"method": "r²SCAN+rVV10", "program": "our DFT code", "energy_above_hull_meV_per_atom": 0, "magnetic_order": "none"}, "notes_on_the_results": {"notes": ["Charges from +2 to −2 were calculated, in a supercell of 50 atoms whose images lie 10.7 Å apart. There, at one mean-value k-point, away from Γ, VASP relaxed 17 defect structures with PBEsol, and then, with r²SCAN+rVV10, the best at each charge that the defect held. A relaxation stops, often at its first step in the second functional, once it is predicted to gain under 4 meV more in the first or 8 meV in the second, and that gain is counted. One that runs out of steps may have up to 50 meV left. The size correction (after Kumagai and Oba) uses a static permittivity of 19 to 22 by axis, from our DFT code's perturbation theory with r²SCAN. That functional gives this crystal a direct gap of only 0.16 eV, so the permittivity is a rough one, from a coarse k-mesh that avoids the points of high symmetry.", "Aligned by the mean electrostatic potential, HSE06's valence-band top lies 0.13 eV below r²SCAN+rVV10's, and its conduction-band bottom 0.24 eV above r²SCAN+rVV10's, whose gap is 0.14 eV with the supercell's settings. Spin–orbit coupling is left out, and may narrow that gap by up to a few tenths of an eV. Unless it is said below, a deep level stays put while those edges move, so its depth changes by that edge's shift.", "The level (0/−1) is shallow: no deeper state of its hole was found by a search that began in PBEsol, and a hydrogen-like model with a calculated band mass of 0.27 free-electron masses binds it by under 0.01 eV. The level (−1/−2) is shallow: no deeper state of its hole was found by a search that began in PBEsol, and a hydrogen-like model with a calculated band mass of 0.27 free-electron masses binds it by roughly 0.038 eV.", "At a charge of −2, its 4 nearest Sb (at first 2.68 to 2.77 Å away) move by up to 0.1 Å outwards and 0.1 Å inwards, and its 3 nearest Zn (at first 3.21 Å away) move about 0.15 Å inwards.", "With the Fermi level less than 0.17 eV below the conduction-band bottom its energy is below zero, so it would form until it had pushed the Fermi level back.", "The remaining notes are on the crystal's structure and ground state.", "In r²SCAN+rVV10, a gap as narrow as this crystal's is often half the real one, or less."], "on_the_method": {"known_error": "This sort of defect wasn't checked systematically, but donors' levels deeper than 0.1 eV were 0.4 eV from measured ones on average, and anion vacancies' 0.6 eV; formation energies were 0.5 eV off for Schottky and Frenkel pairs, nearly all in halides, and a like calculation of neutral oxygen vacancies was 0.8 eV off."}}, "run_times": {"this_property": ["Our DFT code, r²SCAN single point, 2 runs (5 atoms): 6 s (75 k-points) and 7 s (375 k-points) on 4 vCPUs (AMD EPYC).", "Our DFT code, r²SCAN single point with band energies, 3 runs (5 atoms, 240 k-points): from 7 s (bands at 3 k-points) to 18 s (bands at 139 k-points) on 4 vCPUs, summing to 33 s.", "Our DFT code, HSE06 single point (5 atoms, 144 k-points): 20 s on 16 vCPUs (AMD EPYC).", "Our DFT code, HSE06 single point with band energies (5 atoms, 144 k-points, bands at 4 k-points): 43 s on 16 vCPUs (AMD EPYC).", "Our DFT code, r²SCAN single point with band energies (5 atoms, 196 k-points, bands at 4 k-points): 7 s on 4 vCPUs (AMD EPYC).", "Our DFT code, r²SCAN DFPT permittivity and Born charges with their ground state (5 atoms, 75 k-points): 2.3 min on 4 vCPUs (AMD EPYC).", "Our DFT code, r²SCAN DFPT Γ-point phonons with their ground state (5 atoms, 75 k-points): 4.5 min on 4 vCPUs (AMD EPYC).", "pydefect, finite-size charge corrections, 9 runs: 2 s each on 4 vCPUs (Intel Xeon), summing to 18 s.", "Its runs, timed or not, include those on the perfect crystal, and any on an element, but not those behind its hull of competing phases."]}}